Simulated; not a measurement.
{"formula": "Cs2MgInSb2", "space_group": "Ibam", "property": "relaxed structure and formation energy", "method": {"name": "r²SCAN+rVV10", "program": "dft"}, "notes": ["A learned potential took the relaxation's first steps, and DFT finished it. No distortion of lower symmetry was looked for, except any that an order of spins or orbitals brings, so the crystal may be unstable against one.", "The values with spin–orbit coupling rest on a further run, with no atom moved. All the others leave it out.", "The hull is built from a list of measured and predicted phases of these elements, in the same method. Most of those were relaxed by a learned potential and then loosely by DFT, which in a few left the potential's cell as it was.", "The states at the Fermi level are averaged over about 0.1 eV.", "The formation energy is relative to bcc Cs, hcp Mg, fcc In and rhombohedral Sb.", "Our list of phases has no other structure of this formula, so none was compared."], "values": {"formation_energy_eV_per_atom": -0.593, "energy_above_hull_meV_per_atom": 59, "cohesive_energy_eV_per_atom": 2.53, "band_gap_eV": 0.0, "states_at_fermi_level_per_eV_per_atom": 0.13, "unenhanced_sommerfeld_coefficient_mJ_per_K2_per_mol_of_atoms": 0.31, "density_g_per_cm3": 4.78, "volume_Å3_per_atom": 37.54, "magnetic_order": "none", "formation_energy_with_spin_orbit_eV_per_atom": -0.594, "band_gap_with_spin_orbit_eV": 0.0, "states_at_fermi_level_with_spin_orbit_per_eV_per_atom": 0.13, "dimensions_of_bonding": 3, "is_polar": false, "nearest_neighbours_Å": {"Mg–Sb": 2.94, "In–Sb": 3.06, "Cs–Sb": 3.88}, "neighbours": {"Cs": "5 Sb (1 at 3.88, 3 at 3.91 and 1 at 4.03 Å), 2 In at 3.90 Å, 2 Mg at 3.98 Å and 4 Cs (2 at 4.46 and 2 at 4.47 Å) [1 more Sb at 4.54 Å]", "Mg": "4 Sb at 2.94 Å, 2 In at 3.62 Å, 2 Mg at 3.63 Å and 4 Cs at 3.98 Å", "In": "4 Sb at 3.06 Å, 2 Mg at 3.62 Å, 2 In at 3.63 Å and 4 Cs at 3.90 Å", "Sb": "2 Mg at 2.94 Å, 2 In at 3.06 Å and 5 Cs (1 at 3.88, 3 at 3.91 and 1 at 4.03 Å) [1 more Cs at 4.54 Å]"}, "lowest_mixture_of_other_formulas": [{"formula": "CsInSb", "space_group": "C2/m", "share_of_atoms": 0.5, "formation_energy_eV_per_atom": -0.545, "structure_is_by_analogy": true}, {"formula": "CsMgSb", "space_group": "P4/nmm", "share_of_atoms": 0.5, "formation_energy_eV_per_atom": -0.757, "structure_is_by_analogy": true}], "energy_above_that_mixture_meV_per_atom": 59}, "structure": {"cell": {"a": 7.242, "b": 17.13, "c": 7.262}, "sites": [["Cs", "8j", 0.238, 0.3258, 0], ["Mg", "4a", 0, 0, 0.25], ["In", "4b", 0.5, 0, 0.25], ["Sb", "8j", 0.236, 0.0908, 0]], "relaxed_in": "r²SCAN+rVV10", "before_relaxation": {"source": "a calculated one from the Alexandria database", "space_group": "Ibam", "cell": {"a": 7.344, "b": 17.567, "c": 7.36}, "sites": [["Cs", "8j", 0.2397, 0.3288, 0], ["Mg", "4a", 0, 0, 0.25], ["In", "4b", 0.5, 0, 0.25], ["Sb", "8j", 0.2351, 0.0906, 0]]}}, "notes_on_the_results": {"notes": ["No moments survive from a start with parallel spins.", "Its electrons could fill whole bands, but these overlap the next by at least 1.01 eV."], "on_the_method": {"known_error": "On compounds with a large volume per atom in our tests, it missed measured formation enthalpies by 0.06 eV per atom and volumes by 1.7% on average. Its competing phases and elements may have used any of our builds. Put on one zero, their energies agreed within 0.13 meV per atom in nine of ten, but about one magnetic run in fifty ended in another state."}}, "run_times": {"relaxation_and_ground_state": ["The learned potential PET-MAD, first guess at the structure, which DFT may not use (12 atoms): 10 s on 4 vCPUs (Intel Xeon).", "r²SCAN+rVV10 single point, 2 runs (12 atoms): 19 s (75 k-points, light settings) and 28 s (24 k-points, spin-polarised) on 4 vCPUs (Intel Xeon).", "r²SCAN+rVV10 single point (12 atoms, 75 k-points, spin-polarised, light settings): 15 s on 16 vCPUs (Intel Xeon).", "r²SCAN+rVV10 relaxation, 2 runs (12 atoms): 16 s (75 k-points, 6 steps) and 27 s (200 k-points, 3 steps) on 16 vCPUs (Intel Xeon).", "r²SCAN+rVV10 single point with band energies (12 atoms, 120 k-points, bands at 108 k-points): 31 s on 16 vCPUs (Intel Xeon).", "r²SCAN+rVV10 single point with density of states (12 atoms, 48 k-points, 384-point k-mesh for the density of states): 14 s on 16 vCPUs (Intel Xeon).", "r²SCAN+rVV10+SOC single point with density of states (12 atoms, 48 k-points, 384-point k-mesh for the density of states): 61 s on 16 vCPUs (Intel Xeon).", "Together these used 48 vCPU-minutes."]}}